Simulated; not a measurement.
{"formula": "Sr3SiO", "space_group": "Pnma", "property": "point defect", "of": {"defect": "O vacancy"}, "method": {"name": "DD-RSH-CAM supercell at one k-point, with the atoms held where r²SCAN+rVV10 left them after a search in PBEsol, and corrected for its size", "program": "VASP 6.6.1, with our DFT code for the band gap and the permittivities, and pydefect 0.10.1 for the correction", "known_error": "Seven anion vacancies' levels were 0.2 eV from measured ones on average."}, "notes": ["Those differ slightly, which adds to the error of any difference between the runs, and can by itself fail a check.", "Charges from +2 to 0 were calculated, in a supercell of 60 atoms whose images lie 10.0 Å apart. There, at one mean-value k-point, away from Γ, VASP relaxed five defect structures with PBEsol, and then, with r²SCAN+rVV10, the best at each charge that the defect held. A relaxation stops, often at its first step in the second functional, once it is predicted to gain under 4 meV more in the first or 8 meV in the second, and that gain is counted. One that runs out of steps may have up to 50 meV left. The size correction (after Kumagai and Oba) uses a static permittivity of 24 to 28 by axis, from our DFT code's perturbation theory with r²SCAN. That functional gives this crystal a direct gap of only 0.50 eV, so the permittivity is a rough one, from a coarse k-mesh that avoids the points of high symmetry.", "In our tests on nine oxides of Zn, Cd or main-group metals, DD-RSH-CAM's gap was always wider than the measured one, by 0.7 eV on average. So this gap may be too wide, and levels may lie nearer one edge or both than is given."], "caution": "Some of these results are doubtful; see the notes after them.", "structure": {"cell": {"a": 7.099, "b": 10.046, "c": 7.103}, "sites": [["Sr", "4c", 0.0069, 0.25, 0.0559], ["Sr", "8d", 0.2237, 0.0289, 0.7234], ["Si", "4c", 0.4811, 0.25, -0.0042], ["O", "4a", 0, 0, 0]], "relaxed_in": "r²SCAN+rVV10", "starting_structure": "a measured one from the Crystallography Open Database"}, "values": {"host_band_gap_eV": 0.65, "stable_charges": [1, 0], "further_charges_may_be_stable": true, "transition_levels": [{"charges": "+1/0", "above_valence_band_eV": 0.42, "below_conduction_band_eV": 0.23}]}, "ground_state": {"method": "r²SCAN+rVV10", "program": "our DFT code", "energy_above_hull_meV_per_atom": 0, "magnetic_order": "none"}, "notes_on_the_results": {"notes": ["VASP then ran DD-RSH-CAM on two of the defect's structures and on the perfect cell, with the atoms held. Those are the states that were stable in r²SCAN or might become so, and the hybrid hasn't tested any other charge. The valence-band top is the perfect cell's highest level, moved by r²SCAN's step from its k-point to the true top, and the gap of 0.6 eV is DD-RSH-CAM's by our DFT code. DD-RSH-CAM's share of exact exchange falls from 100% at short range to 9% at long range, which is the inverse of the crystal's electronic permittivity, and is half way between at 0.4 Å.", "As the Fermi level rises through the gap, the defect's charge goes from +1 to 0. (+1/0) lies 0.42 eV above the valence-band top and 0.23 eV below the conduction-band bottom. No negative state was found to be stable in the gap.", "Counting from the valence-band top, the study from r²SCAN+rVV10's energies, in HSE06's gap of 0.7 eV, has (+1/0) at 0.47 eV. That puts (+1/0) 0.23 eV below HSE06's conduction-band bottom.", "At a charge of +1, with one unpaired electron and 76% of the atoms' spin on six Sr, its 6 nearest Sr (at first 2.54 Å away) move about 0.1 Å outwards. At a charge of 0, its 6 nearest Sr (at first 2.54 Å away) move about 0.05 Å outwards.", "No run was made at a negative charge, since the search stops where PBEsol shows no level of the defect's own for more electrons, so such a state isn't ruled out.", "The remaining notes are on the crystal's structure and ground state.", "In r²SCAN+rVV10, a gap as narrow as this crystal's is often half the real one, or less."]}, "run_times": {"this_property": ["Our DFT code, r²SCAN DFPT permittivity and Born charges with their ground state (20 atoms, 72 k-points, 576-point k-mesh for the density and further k-points of its own for the field's response): 4.7 min on 16 vCPUs (AMD EPYC).", "Our DFT code, RPA@r²SCAN dielectric matrix at one q-point with its ground state (20 atoms, 2 k-points, 2,113 empty bands, 100 eV screening cutoff): 88 s on 16 vCPUs (AMD EPYC).", "Our DFT code, DD-RSH-CAM single point (20 atoms, 32 k-points): 1.9 min on 32 vCPUs (AMD EPYC).", "Our DFT code, r²SCAN single point, 2 runs (20 atoms): 13 s (24 k-points) and 24 s (72 k-points) on 4 vCPUs (AMD EPYC).", "Our DFT code, r²SCAN single point with band energies (20 atoms, 54 k-points, bands at 74 k-points): 15 s on 16 vCPUs (AMD EPYC).", "Our DFT code, r²SCAN single point with band energies, 2 runs (20 atoms): 17 s (54 k-points, bands at 5 k-points) and 17 s (32 k-points, bands at 4 k-points) on 4 vCPUs (AMD EPYC).", "Our DFT code, HSE06 single point (20 atoms, 32 k-points): 62 s on 32 vCPUs (AMD EPYC).", "Our DFT code, r²SCAN DFPT permittivity and Born charges with their ground state (20 atoms, 3×3×3 k-mesh): 3.2 min on 16 vCPUs (AMD EPYC).", "Our DFT code, r²SCAN DFPT Γ-point phonons with their ground state (20 atoms, 3×3×3 k-mesh): 28 min on 16 vCPUs (AMD EPYC).", "pydefect, finite-size charge corrections, 6 runs: 2 to 3 s each on 4 vCPUs, summing to 14 s.", "Its runs, timed or not, include those on the perfect crystal, and the semilocal search for the defect's structures."]}}